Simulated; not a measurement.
{"material": "amorphous Nb₀.₇Si₀.₃O₁.₄₃N₀.₆₁ on InP", "family": "amorphous insulators on silicon, germanium and other cubic channels", "design": {"channel": "InP", "host": "Nb", "guest": "Si", "share": 0.3, "nitrogen": 0.3}, "what": "one cell of amorphous Nb₀.₇Si₀.₃O₁.₄₃N₀.₆₁", "formula": "Nb24N20O50Si10", "method": "Quenched from the melt with the learned potential PET-MAD, which also gave the vibrations, and relaxed with its cell in r²SCAN (our DFT code). The gap with vibrations is from one snapshot, so its difference from the gap at rest is noisy. A gap is at Γ. It passes over one filled level for every 20 anions, and up to as many empty ones that are spread over fewer than ten atoms. The optical permittivity is from r²SCAN in VASP.", "check_against_measurements": {"summary": "This method failed its check, against internal photoemission from one group on 12 channels and photoemission from seven groups on silicon. Between channels, a change in the insulator's conduction edge over the channel's valence edge was 0.68 eV off (root mean square), where 0.5 was allowed and predicting no change gives 0.70. A change of insulator was 0.69 eV off for electrons, against 0.64, and 0.87 for holes, against 0.92. Without silica, both were about twice as far off as predicting no change. Against internal photoemission, the conduction edges of insulators other than silica lay 0.5 eV too low on silicon, on average, and 0.5 eV too high on germanium. Barriers for holes were 0.7 eV too high on average, and Al₂O₃'s and HfO₂'s on silicon 0.9 to 2.3 eV too high. Nine of the alloy channels weren't compared, SiGe among them. The channel's gap, which the barrier for electrons subtracts, is unchecked, as are the density, the permittivity and the bonds.", "properties": {}}, "caveats": ["By our own rule, a cell is partly crystallised if its cations' strongest Bragg peak is over half a perfect crystal's. Glassy ones have 0.15 to 0.4 of it, and some lie between.", "The hybrid's gaps of these glasses can miss those of real films by about 2 eV either way. Silica's is 9.9 eV against a measured 8.9 (Afanas'ev and Stesmans, 2000)."], "quench_ps": 13.8, "partly_crystallised": false, "gap_ev": {"r2scan": 2.757, "hse06": 3.213, "dielectric_dependent_pbe0": 3.769, "dielectric_dependent_pbe0_with_vibrations": 3.812}, "cations": {"Nb": {"anions_around": 5.25, "median_bond_angstrom": 1.955}, "Si": {"anions_around": 4.0, "median_bond_angstrom": 1.642}}, "largest_force_left_ev_angstrom": 0.056, "structure_from_learned_potential": {"lattice_angstrom": [[11.552, 0.0, 0.0], [0.0, 11.552, 0.0], [0.0, 0.0, 11.552]], "sites_fractional": [["Nb", 0.0065, 0.6168, 0.3131], ["Nb", 0.2827, 0.2559, 0.8024], ["O", 0.7116, 0.8031, 0.8632], ["O", 0.4035, 0.1463, 0.8181], ["O", 0.86, 0.9532, 0.9869], ["O", 0.9463, 0.5184, 0.1635], ["N", 0.389, 0.5994, 0.867], ["Si", 0.3518, 0.9087, 0.3319], ["O", 0.5704, 0.839, 0.667], ["O", 0.1638, 0.1868, 0.9048], ["Nb", 0.3653, 0.4104, 0.0788], ["O", 0.0394, 0.4005, 0.5266], ["O", 0.579, 0.2575, 0.5419], ["Si", 0.9116, 0.4045, 0.4571], ["Nb", 0.0366, 0.4947, 0.7267], ["Nb", 0.9398, 0.9953, 0.1301], ["O", 0.6342, 0.5116, 0.2553], ["O", 0.3658, 0.1981, 0.5111], ["O", 0.2521, 0.8301, 0.2711], ["N", 0.8863, 0.8873, 0.2479], ["O", 0.9291, 0.3133, 0.3515], ["Nb", 0.1649, 0.8159, 0.1325], ["Nb", 0.7736, 0.5204, 0.158], ["N", 0.9332, 0.1928, 0.8372], ["Si", 0.1626, 0.4042, 0.4376], ["O", 0.383, 0.9764, 0.6364], ["N", 0.0231, 0.3542, 0.0049], ["Si", 0.6941, 0.798, 0.7211], ["O", 0.401, 0.5291, 0.1956], ["O", 0.4435, 0.6476, 0.6332], ["O", 0.7488, 0.492, 0.9952], ["N", 0.0944, 0.3412, 0.7629], ["O", 0.0586, 0.0042, 0.3452], ["O", 0.2304, 0.7773, 0.9887], ["Nb", 0.3852, 0.7444, 0.9417], ["O", 0.9885, 0.8006, 0.6523], ["Nb", 0.4389, 0.3505, 0.5401], ["Si", 0.7287, 0.9159, 0.9489], ["O", 0.5291, 0.4182, 0.0193], ["O", 0.3077, 0.0375, 0.3747], ["N", 0.4409, 0.8763, 0.8604], ["N", 0.6674, 0.03, 0.874], ["Si", 0.0477, 0.2672, 0.8924], ["Nb", 0.5334, 0.6253, 0.2007], ["O", 0.4881, 0.0531, 0.0437], ["N", 0.3366, 0.279, 0.1633], ["O", 0.6708, 0.8909, 0.0785], ["Nb", 0.0595, 0.5007, 0.0356], ["O", 0.398, 0.8336, 0.4456], ["O", 0.7446, 0.1847, 0.4078], ["N", 0.6146, 0.4836, 0.8031], ["O", 0.5871, 0.7371, 0.3043], ["O", 0.7822, 0.8954, 0.6742], ["Nb", 0.0281, 0.1693, 0.6692], ["O", 0.6889, 0.29, 0.9004], ["Nb", 0.1188, 0.7647, 0.5662], ["Nb", 0.4192, 0.8052, 0.6062], ["O", 0.4449, 0.9236, 0.232], ["N", 0.1223, 0.519, 0.3511], ["N", 0.0437, 0.7638, 0.4057], ["Nb", 0.4546, 0.5193, 0.742], ["N", 0.9888, 0.1698, 0.5153], ["N", 0.7585, 0.1857, 0.6629], ["Nb", 0.5715, 0.0283, 0.1947], ["O", 0.974, 0.0148, 0.6937], ["O", 0.8936, 0.535, 0.4141], ["O", 0.7054, 0.1207, 0.1486], ["O", 0.1063, 0.6048, 0.6244], ["O", 0.6715, 0.6684, 0.1095], ["Nb", 0.3571, 0.225, 0.3163], ["Si", 0.7168, 0.2411, 0.5329], ["Nb", 0.7255, 0.7996, 0.2214], ["O", 0.789, 0.3733, 0.5286], ["O", 0.4327, 0.3549, 0.368], ["N", 0.9428, 0.1475, 0.2046], ["O", 0.8243, 0.6712, 0.2578], ["O", 0.0483, 0.5615, 0.8755], ["N", 0.1952, 0.1497, 0.668], ["N", 0.1777, 0.2677, 0.3657], ["O", 0.0656, 0.6942, 0.1581], ["O", 0.3196, 0.3524, 0.9257], ["N", 0.3766, 0.374, 0.7036], ["Nb", 0.4963, 0.0262, 0.8876], ["Nb", 0.7925, 0.2192, 0.2485], ["Nb", 0.2742, 0.0564, 0.556], ["Si", 0.9082, 0.9151, 0.6235], ["N", 0.7675, 0.3594, 0.1861], ["O", 0.2638, 0.7714, 0.6502], ["O", 0.2154, 0.4947, 0.0725], ["O", 0.2776, 0.4259, 0.5113], ["N", 0.7177, 0.6621, 0.6671], ["O", 0.666, 0.9391, 0.295], ["Nb", 0.0397, 0.1723, 0.3587], ["Nb", 0.7105, 0.5087, 0.6646], ["N", 0.0923, 0.9534, 0.098], ["O", 0.5018, 0.1412, 0.2844], ["Nb", 0.7692, 0.1702, 0.8187], ["O", 0.8776, 0.4814, 0.7092], ["Si", 0.6431, 0.4192, 0.9355], ["Si", 0.9722, 0.8938, 0.3719], ["O", 0.8959, 0.929, 0.485], ["O", 0.4575, 0.7273, 0.0813], ["O", 0.1651, 0.9297, 0.5388], ["O", 0.5576, 0.4713, 0.5824]]}, "structure_after_r2scan": {"lattice_angstrom": [[11.604, -0.25, -0.16], [-0.25, 11.708, 0.01], [-0.16, 0.01, 11.187]], "sites_fractional": [["Nb", 0.0095, 0.6215, 0.3128], ["Nb", 0.2858, 0.2538, 0.8008], ["O", 0.7034, 0.8001, 0.864], ["O", 0.4038, 0.1536, 0.8373], ["O", 0.8525, 0.9571, 0.981], ["O", 0.9418, 0.5248, 0.1615], ["N", 0.3867, 0.5833, 0.8802], ["Si", 0.3486, 0.9101, 0.3443], ["O", 0.5872, 0.842, 0.6509], ["O", 0.1525, 0.1828, 0.8929], ["Nb", 0.3603, 0.4124, 0.0716], ["O", 0.0444, 0.4032, 0.523], ["O", 0.5814, 0.2732, 0.5386], ["Si", 0.9151, 0.4001, 0.4525], ["Nb", 0.0343, 0.4924, 0.7233], ["Nb", 0.9429, 0.9946, 0.1257], ["O", 0.6335, 0.5149, 0.2637], ["O", 0.3681, 0.2024, 0.5064], ["O", 0.2494, 0.8342, 0.2726], ["N", 0.8902, 0.8876, 0.247], ["O", 0.9285, 0.3069, 0.3476], ["Nb", 0.1657, 0.8197, 0.1247], ["Nb", 0.7706, 0.5204, 0.1668], ["N", 0.9262, 0.1913, 0.8391], ["Si", 0.1647, 0.4074, 0.4287], ["O", 0.3977, 0.9951, 0.6631], ["N", 0.0295, 0.3526, 0.0132], ["Si", 0.7032, 0.7973, 0.7169], ["O", 0.4066, 0.5248, 0.1969], ["O", 0.4421, 0.6557, 0.6449], ["O", 0.74, 0.4949, 0.0005], ["N", 0.0831, 0.3409, 0.7599], ["O", 0.0618, 0.009, 0.3453], ["O", 0.2331, 0.7786, 0.98], ["Nb", 0.382, 0.7339, 0.9389], ["O", 0.9982, 0.7977, 0.6643], ["Nb", 0.4406, 0.3566, 0.5303], ["Si", 0.7194, 0.9158, 0.9458], ["O", 0.5223, 0.4061, 0.0108], ["O", 0.3069, 0.0395, 0.3747], ["N", 0.4421, 0.8521, 0.8321], ["N", 0.6534, 0.0252, 0.8688], ["Si", 0.0438, 0.2679, 0.8957], ["Nb", 0.535, 0.6264, 0.2068], ["O", 0.4739, 0.0096, 0.029], ["N", 0.3265, 0.2778, 0.1528], ["O", 0.6662, 0.8897, 0.0789], ["Nb", 0.0623, 0.5003, 0.0423], ["O", 0.3845, 0.8503, 0.472], ["O", 0.7346, 0.1822, 0.4012], ["N", 0.615, 0.4862, 0.7994], ["O", 0.5951, 0.7369, 0.3157], ["O", 0.8, 0.8951, 0.6883], ["Nb", 0.0356, 0.1675, 0.6775], ["O", 0.6884, 0.2923, 0.8966], ["Nb", 0.1261, 0.7642, 0.5778], ["Nb", 0.4243, 0.8149, 0.6392], ["O", 0.451, 0.915, 0.2525], ["N", 0.1223, 0.5242, 0.3457], ["N", 0.0488, 0.7677, 0.4092], ["Nb", 0.4546, 0.5216, 0.745], ["N", 0.9897, 0.1702, 0.5202], ["N", 0.7472, 0.1786, 0.6603], ["Nb", 0.5679, 0.0164, 0.1876], ["O", 0.994, 0.0116, 0.7056], ["O", 0.8947, 0.5273, 0.4056], ["O", 0.6899, 0.1259, 0.1378], ["O", 0.1095, 0.6047, 0.6231], ["O", 0.6689, 0.6718, 0.1125], ["Nb", 0.3583, 0.219, 0.3058], ["Si", 0.7138, 0.2421, 0.5287], ["Nb", 0.728, 0.7998, 0.2268], ["O", 0.7947, 0.3667, 0.5253], ["O", 0.4373, 0.3515, 0.3559], ["N", 0.9359, 0.1446, 0.1981], ["O", 0.8247, 0.6759, 0.2655], ["O", 0.0516, 0.5564, 0.8772], ["N", 0.2048, 0.1542, 0.6635], ["N", 0.1739, 0.272, 0.3587], ["O", 0.0637, 0.6992, 0.1533], ["O", 0.2919, 0.3628, 0.9215], ["N", 0.3809, 0.3723, 0.7035], ["Nb", 0.485, 0.013, 0.8664], ["Nb", 0.7879, 0.2167, 0.2415], ["Nb", 0.285, 0.0559, 0.5625], ["Si", 0.9244, 0.9115, 0.6343], ["N", 0.7649, 0.3611, 0.1904], ["O", 0.2636, 0.7752, 0.6746], ["O", 0.2179, 0.5049, 0.0803], ["O", 0.2852, 0.4308, 0.4998], ["N", 0.7248, 0.6651, 0.6615], ["O", 0.673, 0.9445, 0.2921], ["Nb", 0.0377, 0.1732, 0.3581], ["Nb", 0.7097, 0.5139, 0.6582], ["N", 0.0938, 0.954, 0.0929], ["O", 0.4913, 0.1362, 0.2619], ["Nb", 0.762, 0.1699, 0.8201], ["O", 0.8746, 0.4841, 0.7055], ["Si", 0.639, 0.4161, 0.933], ["Si", 0.9798, 0.8939, 0.3743], ["O", 0.9067, 0.9244, 0.4914], ["O", 0.4572, 0.7298, 0.0839], ["O", 0.1732, 0.9326, 0.5511], ["O", 0.5525, 0.4845, 0.5737]]}, "run_times": ["r²SCAN and HSE06 on the channel's crystal in our DFT code (8 atoms): 28 s on 16 vCPUs (AMD EPYC).", "melt, quench and vibrations of the glass with PET-MAD, 6 runs (104 atoms): 1,892 to 3,090 s each on 4 vCPUs (AMD EPYC).", "r²SCAN relaxation of the glass in our DFT code, 6 runs (104 atoms): 329 to 1,751 s each on 16 vCPUs (AMD EPYC, Intel Xeon).", "levels of the glass in our DFT code, once with HSE06 and twice with dielectric-dependent PBE0, 6 runs (104 atoms): 271 to 624 s each on 16 vCPUs (Intel Xeon).", "melt and quench of the insulator on the channel with PET-MAD, 10 runs (251 atoms): 1,198 to 1,576 s each on 16 vCPUs (AMD EPYC).", "r²SCAN relaxation of the stack in our DFT code, 10 runs (251 atoms): 214 to 502 s each on 16 vCPUs (AMD EPYC, Intel Xeon)."]}